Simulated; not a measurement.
{"formula": "Zr2Ni3AuAl2", "space_group": "P3m1", "property": "Bader charges", "method": {"name": "r²SCAN, with Bader's analysis of the density", "program": "our DFT code", "known_error": "In our tests on over 100 crystals, our DFT code's and VASP's mean charges of an element differed by 0.01 e in the median, and by about 0.3 e at most, in perchlorates, where our DFT code's match a calculation with all the electrons."}, "notes": ["Sites are numbered by element in the order of the structure's list, and are given only where an element's atoms differ by 0.05 e or more.", "A Bader charge is not an oxidation state: in a salt it's usually smaller, and in an alloy it also counts how the atoms share the space.", "Our own script averages the atoms' charges, and gives any maximum of the density on a bond between two like atoms of a non-metal or metalloid to those atoms.", "Electrons between the atoms, as in an electride, count as an atom's unless the density has a maximum there.", "The values leave out spin–orbit coupling."], "values": {"mean_charges_e": {"Zr": 1.68, "Ni": -1.5, "Au": -2.01, "Al": 1.58}, "charges_of_unlike_sites_e": {"Zr1": 1.72, "Zr2": 1.64, "Ni1": -1.6, "Ni2": -1.43, "Ni3": -1.48, "Al1": 1.47, "Al2": 1.69}, "mean_basin_volumes_Å3": {"Zr": 13.7, "Ni": 18.1, "Au": 25.5, "Al": 8.3}}, "structure": {"cell": {"a": 4.16, "c": 8.247}, "sites": [["Zr", "1a", 0, 0, 0], ["Zr", "1b", "1/3", "2/3", 0.4712], ["Ni", "1a", 0, 0, 0.3144], ["Ni", "1a", 0, 0, 0.643], ["Ni", "1b", "1/3", "2/3", 0.1537], ["Au", "1b", "1/3", "2/3", 0.8202], ["Al", "1c", "2/3", "1/3", 0.2389], ["Al", "1c", "2/3", "1/3", 0.7002]], "relaxed_in": "r²SCAN", "starting_structure": "a calculated one from the Open Quantum Materials Database"}, "ground_state": {"method": "r²SCAN", "program": "our DFT code", "energy_above_hull_meV_per_atom": 6, "magnetic_order": "none"}, "run_times": {"this_property": ["Our DFT code, r²SCAN single point with Bader charges (8 atoms, 882 k-points): 54 s on 4 vCPUs (AMD EPYC)."]}}